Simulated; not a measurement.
{"material": "amorphous Zr₆₂Ti₂₇Y₁₁ oxide", "family": "amorphous high-κ oxides", "design": {"base": "Zr", "second": "Y", "second_percent": 11, "third": "Ti", "third_percent": 27, "fourth": null, "fourth_percent": 0, "nitrogen": 0}, "nominal_atomic_percent": {"O": 66.04, "Ti": 9.17, "Y": 3.74, "Zr": 21.05}, "method": "The learned potential PET-MAD-S 1.6 cooled 6 melts of about 100 atoms (starting temperature 3700 to 4200 K) at 82 to 260 K/ps, with its pressure corrected to DFT's, to 45% of their starting temperature, and then to 300 K in a few ps. r²SCAN+rVV10 then relaxed each glass's atoms and volume at 0 K. Springs kept the hot anions from pairing. So fast a quench leaves more disorder than a real glass has, and the composition may really crystallise or unmix. VASP then calculated the cells in r²SCAN+rVV10 at one k-point, without spin. A cell counts as relaxed if no force is over 0.15 eV/Å. A learned potential proposes how the ions follow a strain or a field, and directions in which it slides are pinned. That can leave one cell's modulus a fifth too high. The moduli are Voigt's averages, an upper bound. Neighbours are counted within 1.32 times the cation's usual distance to its three nearest anions, and their means are over the cations. The mean bond length averages each kind of bond's median. The formation energy is from the elements' crystals and molecules, whose runs had their own cutoff and k-meshes, with no correction. The electrons' responses are plain r²SCAN's. The spectrum is of independent electrons on a finer mesh, with the empty bands raised by HSE06's shift. Tauc's line is fitted where α is 30,000 to 200,000 per cm, and no gap is given where it ends well below the cells' lowest transitions. The index is at 633 nm, from ε∞ in a finite field, with that spectrum's dispersion.", "check_against_measurements": {"summary": "Against measurements on dense films and bulk glasses of oxides and oxynitrides, this method's mean error, and its root-mean-square error in a change, were: density 1% low and 5% (45 cases); Young's modulus 18% low and 21% (29 cases); index 1% high and 3% (34 cases); dielectric constant κ 3% low and 37% (76 cases); Tauc gap 13% low and 23% (31 cases, and 1 with no value). Over amorphous materials of all sorts, they were 1% high and 2% for 50 bond lengths, and 1% high and 13% for 53 coordination numbers. No formation energy or thermal conductivity was compared.", "properties": {"density": {"bar": "met", "least_change_taken_as_resolved": "12%"}, "Young's modulus": {"bar": "missed, with an error in a change of 21% (23% among films), against a bar of 11% and 64% for predicting no change", "least_change_taken_as_resolved": "26%"}, "refractive index": {"bar": "missed, with an error in a change of 4.1% among films, against a bar of 3.5% and 19% for predicting no change", "least_change_taken_as_resolved": "7%"}, "dielectric constant κ": {"bar": "missed, with an error in a change of 37% (45% among films), against a bar of 15% and 90% for predicting no change", "least_change_taken_as_resolved": "57%"}, "Tauc gap": {"bar": "missed, with an error in a change of 23%, against a bar of 9% and 39% for predicting no change", "least_change_taken_as_resolved": "26%"}, "mean bond length": {"bar": "missed, with an error in a change of 2.7% among films, against a bar of 2% and 22% for predicting no change", "least_change_taken_as_resolved": "4%"}, "mean coordination number": {"bar": "missed, with an error in a change of 13% (15% among films), against a bar of 10% and 69% for predicting no change", "least_change_taken_as_resolved": "17%"}}}, "known_limit": "In the comparison with measurements, five of nine films with much La or Zr had a calculated κ of 1.6 to 1.8 times the measured one, though two of LaLuO₃ had a third too little. So a rise in κ that comes from adding either may not be real.", "density_g_per_cm3": {"mean": 5.142, "standard_error": 0.032, "cells": 6}, "youngs_modulus_gpa": {"mean": 138.118, "standard_error": 5.438, "cells": 6}, "refractive_index": {"mean": 2.224, "standard_error": 0.011, "cells": 4}, "static_dielectric_constant": {"mean": 23.78, "standard_error": 0.557, "cells": 4}, "tauc_gap_ev": {"mean": 4.383, "standard_error": 0.063, "cells": 4}, "mean_coordination": {"mean": 6.414, "standard_error": 0.033, "cells": 6}, "mean_bond_length_angstrom": {"mean": 2.117, "standard_error": 0.003, "cells": 6}, "formation_energy_ev_per_atom": {"mean": -3.603, "standard_error": 0.006, "cells": 6}, "reuss_lower_bound_on_youngs_modulus_gpa": 113.814, "neighbours": {"O": {"Ti": {"number": 0.762, "median_distance_angstrom": 1.935}, "Y": {"number": 0.403, "median_distance_angstrom": 2.335}, "Zr": {"number": 2.132, "median_distance_angstrom": 2.14}}, "Ti": {"O": {"number": 5.473, "median_distance_angstrom": 1.935}}, "Y": {"O": {"number": 7.227, "median_distance_angstrom": 2.335}}, "Zr": {"O": {"number": 6.683, "median_distance_angstrom": 2.14}}}, "spectrum": {"note": "Near and below the gap it includes the defect states that so fast a quench leaves.", "photon_energy_ev": [3.4, 3.9, 4.4, 4.9, 5.4, 5.9, 6.4, 6.9, 7.4], "epsilon_2": [0.0, 0.001, 0.049, 0.511, 1.683, 2.93, 3.865, 4.781, 5.501]}, "notes_on_the_results": {"remarks": ["1 of the 6 melts showed Bragg peaks at first, and ended amorphous only when cooled again, faster.", "HSE06's highest filled and lowest empty levels at Γ, which may be a defect's, lie 3.89, 4.07, 4.62, 4.57 eV apart in the cells. It puts the six levels on each side of the gap 1.22 eV further apart, on average, than r²SCAN does.", "Tauc's line is fitted to the cells' mean r²SCAN spectrum of independent electrons, raised by that much, where α is 30,000 to 200,000 cm⁻¹. α first reaches 10,000 cm⁻¹ at 4.60 eV and 100,000 cm⁻¹ at 5.20 eV.", "The cells' own indices are 2.214, 2.242, 2.197, 2.244, and those cells' mean density is 5.129 g/cm³."]}, "run_times": ["melt and quench on the learned potential PET-MAD-S 1.6 (with VASP's single points, to correct its pressure), 6 runs (98 to 100 atoms): 4,254 to 9,367 s each on 4 vCPUs (AMD EPYC, Intel Xeon).", "r²SCAN+rVV10 relaxation in VASP, 6 runs (98 to 100 atoms): 453 to 1,515 s each on 16 vCPUs (AMD EPYC, Intel Xeon).", "r²SCAN response to a field in VASP, 4 runs (100 atoms): 1,196 to 1,930 s each on 16 vCPUs (AMD EPYC, Intel Xeon).", "r²SCAN+rVV10 force constants in VASP, 4 runs (100 atoms): 714 to 1,115 s each on 16 vCPUs (AMD EPYC).", "r²SCAN+rVV10 elastic constants in VASP, 6 runs (98 to 100 atoms): 1,042 to 1,520 s each on 16 vCPUs (AMD EPYC, Intel Xeon).", "HSE06 levels in VASP, 4 runs (100 atoms): 287 to 367 s each on 16 vCPUs (AMD EPYC).", "r²SCAN optical spectrum in VASP, 4 runs (100 atoms): 809 to 1,077 s each on 16 vCPUs (AMD EPYC, Intel Xeon)."]}